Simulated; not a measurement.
{"formula": "La3CuGeSe7", "space_group": "P6_3", "property": "point defect", "of": {"defect": "Cu vacancy"}, "method": {"name": "HSE06 supercell at one k-point, with the atoms held where r²SCAN+rVV10 left them after a search in PBEsol, and corrected for its size", "program": "VASP 6.6.1, with our DFT code for the band gap and the permittivities, and pydefect 0.10.1 for the correction", "known_error": "This sort of defect wasn't checked systematically, but donors' levels deeper than 0.1 eV were 0.3 eV from measured ones on average, and anion vacancies' 0.5 eV; it binds localised holes less deeply than our study in r²SCAN, by up to 2 eV in the widest gaps."}, "notes": ["Charges from +1 to −1 were calculated, in a supercell of 48 atoms whose images lie 10.7 Å apart. There, at one mean-value k-point, away from Γ, VASP relaxed eight defect structures with PBEsol, and then, with r²SCAN+rVV10, the best at each charge that the defect held. A relaxation stops, often at its first step in the second functional, once it is predicted to gain under 4 meV more in the first or 8 meV in the second, and that gain is counted. One that runs out of steps may have up to 50 meV left. The size correction (after Kumagai and Oba) uses a static permittivity of 15.0 to 16.9 by axis.", "The remaining notes are on the crystal's structure and ground state.", "r²SCAN+rVV10 puts Cu's and Ag's filled d levels too high, so such a compound's gap is typically 0.6 to 1.1 eV too narrow, and can close."], "caution": "Some of these results are doubtful; see the notes after them.", "structure": {"cell": {"a": 10.718, "c": 6.154}, "sites": [["La", "6c", 0.1306, 0.3562, 0], ["Cu", "2a", 0, 0, 0.0274], ["Ge", "2b", "1/3", "2/3", 0.4147], ["Se", "2b", "1/3", "2/3", 0.7924], ["Se", "6c", 0.0926, 0.2524, 0.5165], ["Se", "6c", 0.1006, 0.5797, 0.2644]], "relaxed_in": "r²SCAN+rVV10", "starting_structure": "a measured one from the Crystallography Open Database"}, "values": {"host_band_gap_eV": 2.15, "stable_charges": [1, 0, -1], "further_charges_may_be_stable": true, "transition_levels": [{"charges": "+1/0", "above_valence_band_eV": 0.12, "below_conduction_band_eV": 2.03}, {"charges": "0/-1", "above_valence_band_eV": 0.17, "below_conduction_band_eV": 1.97}]}, "ground_state": {"method": "r²SCAN+rVV10", "program": "our DFT code", "energy_above_hull_meV_per_atom": 0, "magnetic_order": "none"}, "notes_on_the_results": {"notes": ["VASP then ran HSE06 on four of the defect's structures and on the perfect cell, with the atoms held. Those are the states that were stable in r²SCAN or might become so, and the hybrid hasn't tested any other charge. The valence-band top is the perfect cell's highest level, moved by r²SCAN's step from its k-point to the true top, and the gap of 2.1 eV is HSE06's by our DFT code.", "As the Fermi level rises through the gap, the defect's charge goes from +1 to 0, then −1. (+1/0) lies 0.12 eV above the valence-band top and 2.03 eV below the conduction-band bottom. (0/−1) lies 0.17 eV above the valence-band top and 1.97 eV below the conduction-band bottom.", "Counting from the valence-band top, the study from r²SCAN+rVV10's energies, in the same gap, has (0/−1) at 0.21 eV. That study's energy at a charge of 0 isn't plain r²SCAN's, whose self-interaction tends to spread a carrier. The trapped hole's energy is taken from its orbital, as calculated in the same structure without that carrier.", "At a charge of −1, its 3 nearest Se (at first 2.37 Å away) move about 0.05 Å outwards. At a charge of 0, with one unpaired electron and 38% of the atoms' spin on one Se, its 3 nearest Se (at first 2.37 Å away) move about 0.05 Å outwards. At a charge of +1, its 3 nearest Se (at first 2.37 Å away) move by up to 0.3 Å outwards and 0.8 Å inwards, and two Se have formed a bond of 2.42 Å.", "Much of the conduction-band bottom lies on La, whose 4f levels r²SCAN+rVV10 misplaces, so the defect's levels are less sure than usual.", "No starting structure put a second hole into the first one's distortion, so a state with two may lie lower than any here, which would deepen its level or add one.", "The charge 0 is stable by only 0.03 eV, which is within this method's error, so it may not be stable at all."]}, "run_times": {"this_property": ["Our DFT code, r²SCAN single point (24 atoms, 36 k-points): 44 s on 4 vCPUs (AMD EPYC).", "Our DFT code, r²SCAN single point (24 atoms, 96 k-points): 24 s on 16 vCPUs (AMD EPYC).", "Our DFT code, r²SCAN single point with band energies, 2 runs (24 atoms, 36 k-points): 26 s (bands at 18 k-points) and 40 s (bands at 38 k-points) on 16 vCPUs (AMD EPYC).", "Our DFT code, HSE06 single point with band energies (24 atoms, 36 k-points, bands at 4 k-points): 9.7 min on 32 vCPUs (AMD EPYC).", "Our DFT code, r²SCAN single point with band energies (24 atoms, 45 k-points, bands at 4 k-points): 46 s on 4 vCPUs (AMD EPYC).", "Our DFT code, r²SCAN DFPT Γ-point phonons, permittivity and Born charges with their ground state (24 atoms, 45 k-points, further k-points of its own for the field's response): 3.2 min on 16 vCPUs (AMD EPYC).", "pydefect, finite-size charge corrections, 16 runs: 2 to 3 s each on 4 vCPUs, summing to 37 s.", "Its runs, timed or not, include those on the perfect crystal, and the semilocal search for the defect's structures."]}}